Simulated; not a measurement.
{"formula": "V5Ru6Si", "space_group": "P2/m", "property": "altermagnetism and spin splitting", "method": {"name": "r²SCAN", "program": "dft", "known_error": "Its classing of a given order agreed with a second analysis for all 137 antiferromagnets in our tests, so it is as sure as the calculated order and structure."}, "notes": ["These values belong to the calculated collinear order, which may well not be the real one, and another order would have others.", "The remaining notes are on the crystal's structure and ground state.", "r²SCAN can give a metal moments that are too large, or that the real one lacks, and can choose the wrong order."], "caution": "The crystal's structure or ground state is in some doubt; see the notes after the results.", "values": {"is_altermagnet": false, "largest_spin_moment_within_a_sphere_μB": 0.7}, "structure": {"cell": {"a": 4.248, "b": 5.827, "c": 6.643, "beta": 105.24}, "sites": [["V", "1a", 0, 0, 0], ["V", "2m", 0.3578, 0, 0.6521], ["V", "2n", 0.3595, 0.5, 0.6553], ["Ru", "2j", 0.5, 0.2515, 0], ["Ru", "4o", 0.1285, 0.2515, 0.3168], ["Si", "1b", 0, 0.5, 0]], "relaxed_in": "r²SCAN", "starting_structure": "a calculated one from the Alexandria database"}, "ground_state": {"method": "r²SCAN", "program": "dft", "energy_above_hull_meV_per_atom": 1, "magnetic_order": "antiferromagnetic"}, "notes_on_the_results": {"notes": ["In the calculated order, spins are parallel out to 2.91 Å, and opposed in all of the V2–V2 pairs at 3.18 Å and in all of the V3–V3 pairs at 3.21 Å. An element's sites are numbered as they come in the structure. The real crystal's pattern can be another.", "It isn't an altermagnet, since a translation takes one spin's atoms to the other's, which makes the two spins' bands the same at every k-point. None of the orders that were searched is one.", "The remaining notes are on the crystal's structure and ground state.", "The crystal's relaxation began in space group Cmmm with 12 atoms in the primitive cell, and didn't keep that symmetry.", "Against the structure on which the magnetic orders were first compared, the lowest one's relaxation strains the crystal by up to 4.0% and shifts atoms by up to 0.14 Å."]}}